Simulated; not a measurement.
{"formula": "CuScSnTe2Se", "space_group": "Cmcm", "property": "Bader charges", "method": {"name": "r²SCAN, with Bader's analysis of the density", "program": "our DFT code", "known_error": "In our tests on over 100 crystals, our DFT code's and VASP's mean charges of an element differed by 0.01 e in the median, and by about 0.3 e at most, in perchlorates, where our DFT code's match a calculation with all the electrons."}, "notes": ["A Bader charge is not an oxidation state: in a salt it's usually smaller, and in an alloy it also counts how the atoms share the space.", "Our own script averages the atoms' charges, and gives any maximum of the density on a bond between two like atoms of a non-metal or metalloid to those atoms.", "The values leave out spin–orbit coupling.", "The remaining notes are on the crystal's structure and ground state.", "r²SCAN puts Cu's and Ag's filled d levels too high, so such a compound's gap is typically 0.6 to 1.1 eV too narrow, and can close.", "With spin–orbit coupling a gap in r²SCAN is usually too narrow, so it needn't be nearer the real one than the gap without."], "values": {"mean_charges_e": {"Cu": 0.23, "Sc": 1.7, "Sn": 0.9, "Te": -0.89, "Se": -1.05}, "mean_basin_volumes_Å3": {"Cu": 14.6, "Sc": 11.5, "Sn": 24.2, "Te": 35.6, "Se": 27.5}}, "structure": {"cell": {"a": 4.125, "b": 14.147, "c": 10.214}, "sites": [["Cu", "4c", 0, 0.4777, 0.25], ["Sc", "4a", 0, 0, 0], ["Sn", "4c", 0, 0.7357, 0.25], ["Te", "8f", 0, 0.3573, 0.0584], ["Se", "4c", 0, 0.0728, 0.25]], "relaxed_in": "r²SCAN", "starting_structure": "a calculated one from the Open Quantum Materials Database"}, "ground_state": {"method": "r²SCAN", "program": "our DFT code", "energy_above_hull_meV_per_atom": 103, "magnetic_order": "none"}, "run_times": {"this_property": ["Our DFT code, r²SCAN single point with Bader charges (12 atoms, 144 k-points): 35 s on 4 vCPUs (AMD EPYC)."]}}